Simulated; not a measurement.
{"formula": "C12H24INaO6", "space_group": "R-3", "property": "orbital make-up of the electronic states", "method": {"name": "r²SCAN+rVV10, with Löwdin's projections of the states", "program": "our DFT code", "known_error": "In our tests on 61 crystals, our DFT code and VASP agreed within 0.05 eV on a centre and 1 point on a share nine times in ten, but another choice of orbitals often changes a share by 10 to 60% of itself, and typically moves a centre by 0.1 eV, or by 0.3 for an early metal's d and 0.7 for a metal's p."}, "notes": ["Our DFT code projects the states on free atoms' orbitals, made orthogonal by Löwdin's method, and our own script averages over energy, so counts and shares are approximate.", "A shell's centre is the mean energy of the middle 80% of its filled states, over all its element's atoms, and its marks are the means around their 10% and 90% points. Its count includes its share of the bonds, so a formally empty shell has one too.", "What a shell has below the lowest energy that is counted, as in the 2s bands of N, O and F, is left out, so its count can be short.", "Energies are from the valence-band top, and states are counted down to −12 eV. A shell may have gaps between its marks, so its centre is a mean and needn't be a level. Weight in a distant band can pull a mark far out, and the centre too.", "The shares of the highest filled and the lowest empty state are means over any states that are degenerate with them. Those within 0.3 eV can differ, since a flatter band nearby can outweigh that state.", "These states are calculated without spin–orbit coupling, which would split I 5p.", "The remaining notes are on the crystal's structure and ground state.", "The gap in r²SCAN+rVV10 is typically 20 to 30% too narrow, by our tests.", "With spin–orbit coupling a gap in r²SCAN+rVV10 is usually too narrow, so it needn't be nearer the real one than the gap without."], "caution": "Some of these results are doubtful; see the notes after them.", "values": {"filled_shells": {"H 1s": {"electrons_per_atom": 0.7, "centre_eV": -5.52, "lower_mark_eV": -9.2, "upper_mark_eV": -2.4}, "C 2p": {"electrons_per_atom": 2.7, "centre_eV": -5.97, "lower_mark_eV": -8.5, "upper_mark_eV": -3.1}, "O 2p": {"electrons_per_atom": 4.2, "centre_eV": -4.34, "lower_mark_eV": -7.7, "upper_mark_eV": -1.2}, "I 5p": {"electrons_per_atom": 5.8, "centre_eV": -0.07, "lower_mark_eV": -0.1, "upper_mark_eV": 0.0}}, "shares_within_0.3_eV_of_the_valence_band_top_percent": {"I 5p": 94, "C 2p": 2, "O 2p": 1, "the rest": 2}, "shares_within_0.3_eV_of_the_conduction_band_bottom_percent": {"C 2p": 25, "H 1s": 22, "O 2p": 4, "the rest": 49}, "shares_of_the_highest_filled_state_percent": {"I 5p": 94, "O 2p": 3, "C 2p": 2, "the rest": 1}, "shares_of_the_lowest_empty_state_percent": {"C 2p": 41, "H 1s": 5, "O 2p": 5, "the rest": 49}}, "structure": {"cell": {"a": 10.627, "c": 12.274}, "sites": [["Na", "3a", 0, 0, 0], ["H", "18f", -0.0008, 0.4863, 0.305], ["H", "18f", 0.0159, 0.8857, 0.2509], ["H", "18f", 0.0315, 0.7316, 0.2143], ["H", "18f", 0.0216, 0.7528, 0.7202], ["C", "18f", 0.0149, 0.5262, 0.3885], ["C", "18f", 0.0411, 0.2225, 0.7852], ["O", "18f", 0.0769, 0.2079, 0.8951], ["I", "3b", 0, 0, 0.5]], "relaxed_in": "r²SCAN+rVV10", "starting_structure": "a measured one from the Crystallography Open Database"}, "ground_state": {"method": "r²SCAN+rVV10", "program": "our DFT code", "energy_above_hull_meV_per_atom": 199, "magnetic_order": "none"}, "notes_on_the_results": {"notes": ["The rest of the states lies in shells that aren't named, such as most elements' outer s, or in no orbital, as between the atoms. At the conduction-band bottom it is so large that the named shells are a poor description. Most metals' empty p shells aren't projected on, so their neighbours' counts and shares take in part of that weight.", "The remaining notes are on the crystal's structure and ground state.", "Its volume ends 5% smaller than in the measured structure from which it began."]}, "run_times": {"this_property": ["Our DFT code, r²SCAN+rVV10 single point with density of states (44 atoms, 4×4×4 k-mesh, 8×8×8 k-mesh for the density of states): 30 s on 16 vCPUs (AMD EPYC)."]}}